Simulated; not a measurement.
{"material": "HfIr₃ on InAlAs₂(110)", "family": "metallic compounds on III–V and II–VI semiconductors", "design": {"semiconductor": "InAlAs2", "face": "(110)", "contact": "HfIr3"}, "name": "HfIr₃ on InAlAs₂(110)", "semiconductor": "InAlAs2", "semiconductor_face": "(110)", "contact": "HfIr3", "contact_structure": "relaxed from COD 1522740", "contact_space_group": "Pm-3m", "spin": "none, so any magnetic order is left out", "terminating_element": null, "segregated_element": null, "method": "Periodic cells of alternating semiconductor and contact, each with two interfaces and its own orientation of the contact, which takes the strain. The learned potential PET-MAD chose each cell's endings and arrangement. Our DFT code then relaxed all but the semiconductor's middle in r²SCAN (PAW, 480 eV). A barrier joins r²SCAN's Fermi level to the bulk's HSE06 band edges through the electrostatic potential in that middle, with spin–orbit coupling in the valence edge. It and the interface energy are means of the cell's two interfaces. The interface energy is against the bulk semiconductor and the strained contact, whose strain energy is the learned potential's, at the chemical potentials given, which are in the middle of any range that is left free, and against the pure element for any added atoms. That with no reservoir has each cell at the potentials that favour it least, of those that the two crystals allow with the difference between the two mixed elements held as given. A relaxation has settled once its forces are under 0.12 eV/Å and the next step promises under 0.03 eV, or once they are under 0.35 eV/Å and two steps have gained under 0.03 eV.", "check_against_measurements": {"summary": "This method failed its comparison with measurements on such contacts. Against 47 published barriers of cleanly laid contacts on III–V crystals, nearly all pure metals and two on an antimony-covered face, it was 0.30 eV off (root mean square), and 0.19 eV too low on average. The difference between two contacts on one crystal was 0.22 eV off, which is worse than the 0.17 eV of predicting none, though the difference between two semiconductors under one metal did beat that. These compounds, the ordered alloys and interface energies are unchecked. So these values are this method's, and aren't known to be a real contact's.", "properties": {}}, "notes": ["arsenic's chemical potential is against its layers as r²SCAN relaxed them, which lie much further apart than in grey arsenic", "every interface is clean and at 0 K; the search lets the outer 3 to 4 Å of each crystal mix, which for a reactive metal can take up most or all of the contact, as that may be only 11 Å thick", "the search is short and can miss the lowest arrangement, and the barriers have no image lowering or band bending", "the k-mesh is shifted to leave out the zone's centre, so states at a band's very edge aren't sampled; a negative barrier means that the Fermi level lies in the band, and its size is rough", "VASP supplied the band edges' small steps from the k-mesh to the true extrema, and the spin–orbit shift", "the two mixed elements' chemical potentials differ as the energies of formation of InAs and AlAs do, or as nearly as the contact allows", "InAlAs₂ is an ordered crystal, which stands for the alloy with equal parts"], "caution": "Some of these results are doubtful; see the notes after them.", "electron_barrier_eV": 0.57, "hole_barrier_eV": 0.79, "hse06_band_gap_eV": 1.36, "interface_energy_J_per_m2": 0.62, "interface_energy_with_no_reservoir_J_per_m2": 0.92, "values_are": "means over the cells", "cells_without_a_result": 0, "barrier_standard_error_eV": 0.17, "barrier_standard_error_is": "from the difference between a cell's two interfaces", "chemical_potentials_against_the_elements_eV": {"In": -0.37, "Al": -0.85, "As": -0.37, "Hf": -1.7, "Ir": -0.57}, "cells": [{"contact_face": "(100)", "contact_strains_percent": [5.4, -0.2], "area_angstrom2": 98.1, "formula": "Al28As53Hf25In24Ir72", "electron_barrier_eV": 0.72, "hole_barrier_eV": 0.64, "interface_energy_J_per_m2": 0.75, "rough_electron_barriers_at_the_semiconductors_upper_and_lower_faces_from_the_field_in_its_middle_eV": [1.12, 0.33], "k_mesh": [4, 2, 1], "largest_force_eV_per_angstrom": 0.083, "relaxation_settled": true, "thickest_mixed_layer_angstrom": 0.4, "contact_atoms": 97, "contact_atoms_over_3.6_angstrom_from_the_semiconductors": 64, "structure_from_the_learned_potential": {"lattice_angstrom": [[8.311, 0.0, 0.0], [0.0, 11.803, 0.0], [-1.682, -3.356, 42.129]], "species": ["Ir", "Ir", "Ir", "Ir", "Ir", "Ir", "Ir", "Ir", "Ir", "Ir", "Ir", "Ir", "Hf", "Hf", "Hf", "Hf", "Hf", "Hf", "Ir", "Ir", "Ir", "Ir", "Ir", "Ir", "As", "Al", "As", "As", "Al", "Al", "As", "As", "Al", "As", "In", "As", "As", "In", "As", "In", "In", "Al", "Al", "Al", "Al", "As", "As", "As", "As", "As", "As", "As", "As", "In", "In", "In", "In", "Al", "As", "Al", "As", "Al", "As", "Al", "As", "As", "As", "As", "As", "In", "In", "In", "In", "Al", "As", "Al", "As", "Al", "As", "Al", "As", "As", "As", "As", "As", "In", "In", "In", "In", "Al", "As", "Al", "As", "Al", "As", "Al", "As", "As", "As", "As", "As", "In", "In", "In", "In", "Al", "As", "As", "Al", "Al", "Al", "As", "As", "In", "In", "As", "As", "As", "As", "In", "In", "Hf", "As", "As", "Al", "Al", "As", "As", "Al", "Al", "Ir", "Ir", "Ir", "Ir", "Ir", "Ir", "Ir", "Ir", "Ir", "Ir", "Ir", "Ir", "Hf", "Hf", "Ir", "Ir", "Ir", "Ir", "Ir", "Ir", "Hf", "Hf", "Hf", "Hf", "Ir", "Ir", "Ir", "Ir", "Ir", "Ir", "Ir", "Ir", "Ir", "Ir", "Ir", "Ir", "Hf", "Hf", "Hf", "Hf", "Hf", "Hf", "Ir", "Ir", "Ir", "Ir", "Ir", "Ir", "Ir", "Ir", "Ir", "Ir", "Ir", "Ir", "Ir", "Ir", "Ir", "Ir", "Ir", "Ir", "Hf", "Hf", "Hf", "Hf", "Hf", "Hf", "Ir", "Ir", "Ir", "Ir", "Ir", "Ir"], "cartesian_positions_angstrom": [[5.83, 3.823, -15.431], [1.678, 3.789, -15.404], [3.769, 5.792, -15.385], [7.92, 5.818, -15.365], [3.759, 9.743, -15.32], [3.724, 1.862, -15.332], [7.913, 1.869, -15.332], [5.857, 7.755, -15.304], [1.683, 7.735, -15.309], [1.629, 11.733, -15.281], [5.827, 11.718, -15.262], [7.903, 9.745, -15.226], [1.692, 5.677, -13.606], [5.86, 5.7, -13.6], [5.835, 1.987, -13.542], [1.794, 9.679, -13.518], [5.721, 9.69, -13.504], [1.63, 1.95, -13.44], [3.77, 3.869, -13.42], [7.901, 3.889, -13.399], [3.706, 11.77, -13.359], [3.791, 7.65, -13.326], [7.828, 11.768, -13.25], [7.976, 7.79, -13.149], [3.794, 2.074, -11.669], [7.929, 9.906, -11.628], [7.823, 2.087, -11.614], [1.75, 11.543, -11.614], [3.8, 5.507, -11.572], [7.962, 5.588, -11.576], [1.866, 7.521, -11.591], [5.839, 7.566, -11.566], [5.376, 11.655, -11.503], [4.325, 10.604, -9.374], [2.017, 2.879, -9.563], [0.014, 4.686, -9.313], [4.102, 4.594, -9.307], [6.254, 3.014, -9.467], [8.211, 10.216, -9.199], [2.195, 8.972, -9.334], [6.08, 8.705, -9.099], [8.279, 11.808, -7.286], [4.166, 11.845, -7.256], [4.124, 5.864, -7.228], [0.078, 5.932, -7.225], [2.047, 1.35, -7.384], [6.233, 1.4, -7.356], [2.143, 7.29, -7.294], [6.224, 7.095, -7.135], [8.311, 10.455, -5.194], [8.311, 4.554, -5.194], [4.156, 10.455, -5.194], [4.156, 4.554, -5.194], [6.233, 8.852, -5.194], [6.233, 2.951, -5.194], [2.078, 8.852, -5.194], [2.078, 2.951, -5.194], [8.311, 0.0, -3.117], [6.233, 7.249, -3.117], [8.311, 5.901, -3.117], [6.233, 1.348, -3.117], [4.156, 0.0, -3.117], [2.078, 7.249, -3.117], [4.156, 5.901, -3.117], [2.078, 1.348, -3.117], [8.311, 10.455, -1.039], [8.311, 4.554, -1.039], [4.156, 10.455, -1.039], [4.156, 4.554, -1.039], [6.233, 8.852, -1.039], [6.233, 2.951, -1.039], [2.078, 8.852, -1.039], [2.078, 2.951, -1.039], [8.311, 0.0, 1.039], [6.233, 7.249, 1.039], [8.311, 5.901, 1.039], [6.233, 1.348, 1.039], [4.156, 0.0, 1.039], [2.078, 7.249, 1.039], [4.156, 5.901, 1.039], [2.078, 1.348, 1.039], [8.311, 10.455, 3.117], [8.311, 4.554, 3.117], [4.156, 10.455, 3.117], [4.156, 4.554, 3.117], [6.233, 8.852, 3.117], [6.233, 2.951, 3.117], [2.078, 8.852, 3.117], [2.078, 2.951, 3.117], [8.311, 0.0, 5.194], [6.233, 7.249, 5.194], [8.311, 5.901, 5.194], [6.233, 1.348, 5.194], [4.156, 0.0, 5.194], [2.078, 7.249, 5.194], [4.156, 5.901, 5.194], [2.078, 1.348, 5.194], [4.154, 4.444, 7.194], [-0.002, 4.437, 7.195], [-0.003, 10.551, 7.306], [4.153, 10.549, 7.332], [2.066, 8.953, 7.192], [6.239, 8.952, 7.192], [2.071, 2.828, 7.396], [6.232, 2.827, 7.396], [4.152, 5.895, 9.137], [2.03, 7.12, 9.122], [6.277, 7.119, 9.124], [-0.002, 5.727, 9.252], [8.303, 0.283, 9.299], [4.146, 0.3, 9.347], [2.053, 1.586, 9.698], [6.245, 1.584, 9.698], [6.231, 8.869, 10.968], [2.071, 8.869, 10.968], [8.308, 10.408, 11.155], [4.153, 10.392, 11.164], [4.149, 5.177, 11.498], [-0.003, 4.743, 11.602], [2.31, 4.243, 13.129], [5.985, 4.237, 13.125], [8.303, 2.394, 13.332], [6.132, 0.586, 13.547], [2.161, 0.588, 13.549], [8.305, 10.417, 13.578], [4.149, 10.415, 13.594], [6.226, 8.274, 13.611], [2.067, 8.275, 13.611], [8.304, 6.194, 13.643], [4.149, 6.323, 13.694], [8.303, 8.328, 15.015], [6.24, 10.327, 15.046], [2.056, 10.326, 15.046], [4.147, 8.364, 15.057], [2.052, 6.318, 15.097], [6.244, 6.317, 15.097], [4.148, 0.546, 15.115], [6.273, 2.46, 15.137], [2.024, 2.462, 15.138], [8.306, 0.464, 15.172], [8.304, 4.345, 15.241], [4.15, 4.35, 15.256], [4.144, 10.356, 17.087], [4.146, 6.363, 17.106], [2.08, 8.351, 17.065], [6.216, 8.352, 17.065], [6.236, 0.485, 17.078], [2.059, 0.484, 17.08], [6.241, 4.406, 17.084], [2.053, 4.407, 17.084], [8.3, 10.282, 17.124], [8.299, 6.409, 17.134], [8.301, 2.422, 17.153], [4.144, 2.421, 17.161], [4.15, 8.352, 18.997], [4.15, 4.414, 19.026], [4.15, 0.464, 19.039], [8.305, 8.344, 19.025], [8.307, 4.417, 19.024], [8.306, 0.459, 19.036], [6.224, 6.38, 19.021], [6.225, 2.439, 19.05], [6.22, 10.307, 19.007], [2.071, 6.38, 19.018], [2.071, 2.44, 19.051], [2.074, 10.306, 19.008], [4.137, 6.392, 20.956], [4.146, 2.447, 20.977], [4.145, 10.296, 20.965], [8.304, 6.373, 20.967], [8.298, 2.449, 20.972], [8.293, 10.307, 20.971], [6.225, 8.336, 20.968], [6.224, 4.418, 20.975], [6.224, 0.467, 20.972], [2.064, 8.337, 20.966], [2.072, 4.416, 20.973], [2.069, 0.466, 20.97], [4.147, 8.333, 22.913], [4.153, 4.433, 22.906], [4.151, 0.465, 22.905], [8.304, 8.33, 22.905], [8.312, 4.426, 22.915], [8.306, 0.47, 22.903], [6.224, 6.384, 22.91], [6.23, 2.45, 22.908], [6.22, 10.304, 22.914], [2.07, 6.382, 22.923], [2.07, 2.445, 22.9], [2.07, 10.302, 22.9], [4.169, 6.388, 24.85], [4.148, 2.469, 24.785], [4.129, 10.278, 24.816], [8.272, 6.389, 24.855], [8.307, 2.454, 24.8], [8.302, 10.28, 24.803], [6.215, 8.325, 24.892], [6.233, 4.436, 24.88], [6.226, 0.47, 24.852], [2.057, 8.321, 24.884], [2.074, 4.435, 24.869], [2.066, 0.467, 24.838]]}, "structure_relaxed_in_r2scan": {"lattice_angstrom": [[8.311, 0.0, 0.0], [0.0, 11.803, 0.0], [-1.745, -3.379, 42.1]], "species": ["Ir", "Ir", "Ir", "Ir", "Ir", "Ir", "Ir", "Ir", "Ir", "Ir", "Ir", "Ir", "Hf", "Hf", "Hf", "Hf", "Hf", "Hf", "Ir", "Ir", "Ir", "Ir", "Ir", "Ir", "As", "Al", "As", "As", "Al", "Al", "As", "As", "Al", "As", "In", "As", "As", "In", "As", "In", "In", "Al", "Al", "Al", "Al", "As", "As", "As", "As", "As", "As", "As", "As", "In", "In", "In", "In", "Al", "As", "Al", "As", "Al", "As", "Al", "As", "As", "As", "As", "As", "In", "In", "In", "In", "Al", "As", "Al", "As", "Al", "As", "Al", "As", "As", "As", "As", "As", "In", "In", "In", "In", "Al", "As", "Al", "As", "Al", "As", "Al", "As", "As", "As", "As", "As", "In", "In", "In", "In", "Al", "As", "As", "Al", "Al", "Al", "As", "As", "In", "In", "As", "As", "As", "As", "In", "In", "Hf", "As", "As", "Al", "Al", "As", "As", "Al", "Al", "Ir", "Ir", "Ir", "Ir", "Ir", "Ir", "Ir", "Ir", "Ir", "Ir", "Ir", "Ir", "Hf", "Hf", "Ir", "Ir", "Ir", "Ir", "Ir", "Ir", "Hf", "Hf", "Hf", "Hf", "Ir", "Ir", "Ir", "Ir", "Ir", "Ir", "Ir", "Ir", "Ir", "Ir", "Ir", "Ir", "Hf", "Hf", "Hf", "Hf", "Hf", "Hf", "Ir", "Ir", "Ir", "Ir", "Ir", "Ir", "Ir", "Ir", "Ir", "Ir", "Ir", "Ir", "Ir", "Ir", "Ir", "Ir", "Ir", "Ir", "Hf", "Hf", "Hf", "Hf", "Hf", "Hf", "Ir", "Ir", "Ir", "Ir", "Ir", "Ir"], "cartesian_positions_angstrom": [[5.899, 3.815, -15.389], [1.739, 3.824, -15.398], [3.833, 5.819, -15.379], [7.978, 5.85, -15.361], [3.823, 9.747, -15.325], [3.798, 1.882, -15.349], [7.972, 1.887, -15.355], [5.919, 7.788, -15.301], [1.738, 7.764, -15.336], [1.717, 11.748, -15.327], [5.898, 11.744, -15.311], [7.98, 9.752, -15.284], [1.752, 5.714, -13.622], [5.923, 5.723, -13.605], [5.904, 1.922, -13.524], [1.824, 9.682, -13.552], [5.826, 9.786, -13.544], [1.723, 1.978, -13.494], [3.838, 3.888, -13.436], [7.968, 3.895, -13.418], [3.737, 11.764, -13.397], [3.847, 7.694, -13.35], [8.014, 11.787, -13.364], [7.997, 7.822, -13.186], [3.887, 2.108, -11.654], [7.917, 10.014, -11.629], [7.918, 2.069, -11.659], [1.763, 11.584, -11.681], [3.841, 5.549, -11.596], [8.025, 5.613, -11.601], [1.888, 7.554, -11.62], [5.861, 7.664, -11.624], [4.941, 11.402, -11.343], [4.153, 10.459, -9.213], [2.017, 2.901, -9.603], [0.003, 4.687, -9.347], [4.102, 4.615, -9.345], [6.25, 3.0, -9.553], [8.15, 10.219, -9.196], [2.056, 8.867, -9.291], [6.054, 8.678, -9.116], [8.249, 11.816, -7.287], [4.124, 11.872, -7.223], [4.111, 5.851, -7.241], [0.038, 5.899, -7.237], [2.017, 1.384, -7.392], [6.202, 1.418, -7.383], [2.1, 7.24, -7.252], [6.205, 7.094, -7.134], [8.311, 10.455, -5.194], [8.311, 4.554, -5.194], [4.156, 10.455, -5.194], [4.156, 4.554, -5.194], [6.233, 8.852, -5.194], [6.233, 2.951, -5.194], [2.078, 8.852, -5.194], [2.078, 2.951, -5.194], [8.311, 0.0, -3.117], [6.233, 7.249, -3.117], [8.311, 5.901, -3.117], [6.233, 1.348, -3.117], [4.156, 0.0, -3.117], [2.078, 7.249, -3.117], [4.156, 5.901, -3.117], [2.078, 1.348, -3.117], [8.311, 10.455, -1.039], [8.311, 4.554, -1.039], [4.156, 10.455, -1.039], [4.156, 4.554, -1.039], [6.233, 8.852, -1.039], [6.233, 2.951, -1.039], [2.078, 8.852, -1.039], [2.078, 2.951, -1.039], [8.311, 0.0, 1.039], [6.233, 7.249, 1.039], [8.311, 5.901, 1.039], [6.233, 1.348, 1.039], [4.156, 0.0, 1.039], [2.078, 7.249, 1.039], [4.156, 5.901, 1.039], [2.078, 1.348, 1.039], [8.311, 10.455, 3.117], [8.311, 4.554, 3.117], [4.156, 10.455, 3.117], [4.156, 4.554, 3.117], [6.233, 8.852, 3.117], [6.233, 2.951, 3.117], [2.078, 8.852, 3.117], [2.078, 2.951, 3.117], [8.311, 0.0, 5.194], [6.233, 7.249, 5.194], [8.311, 5.901, 5.194], [6.233, 1.348, 5.194], [4.156, 0.0, 5.194], [2.078, 7.249, 5.194], [4.156, 5.901, 5.194], [2.078, 1.348, 5.194], [4.153, 4.434, 7.182], [-0.002, 4.436, 7.195], [-0.002, 10.542, 7.303], [4.155, 10.54, 7.329], [2.067, 8.946, 7.202], [6.242, 8.945, 7.202], [2.07, 2.824, 7.407], [6.237, 2.825, 7.407], [4.153, 5.876, 9.136], [2.035, 7.116, 9.136], [6.272, 7.116, 9.136], [-0.002, 5.733, 9.259], [8.308, 0.279, 9.31], [4.151, 0.294, 9.356], [2.058, 1.586, 9.702], [6.246, 1.585, 9.7], [6.23, 8.86, 10.987], [2.075, 8.86, 10.987], [8.308, 10.4, 11.174], [4.152, 10.386, 11.188], [4.153, 5.201, 11.515], [-0.002, 4.719, 11.627], [2.324, 4.239, 13.147], [5.981, 4.239, 13.147], [8.308, 2.389, 13.312], [6.139, 0.611, 13.571], [2.166, 0.612, 13.57], [8.308, 10.437, 13.593], [4.152, 10.418, 13.612], [6.243, 8.288, 13.63], [2.061, 8.288, 13.63], [8.308, 6.179, 13.693], [4.152, 6.34, 13.7], [8.308, 8.342, 15.074], [6.245, 10.34, 15.081], [2.059, 10.341, 15.08], [4.152, 8.376, 15.111], [2.066, 6.341, 15.126], [6.239, 6.341, 15.125], [4.152, 0.529, 15.161], [6.28, 2.458, 15.169], [2.025, 2.457, 15.169], [8.308, 0.48, 15.203], [8.309, 4.301, 15.249], [4.152, 4.374, 15.275], [4.151, 10.344, 17.108], [4.153, 6.358, 17.12], [2.078, 8.351, 17.064], [6.227, 8.353, 17.065], [6.229, 0.479, 17.086], [2.075, 0.478, 17.088], [6.235, 4.416, 17.108], [2.071, 4.416, 17.109], [8.309, 10.291, 17.143], [8.306, 6.388, 17.13], [8.308, 2.424, 17.169], [4.152, 2.431, 17.155], [4.152, 8.35, 19.016], [4.154, 4.408, 19.033], [4.154, 0.466, 19.036], [8.306, 8.338, 19.022], [8.308, 4.417, 19.026], [8.307, 0.462, 19.037], [6.23, 6.376, 19.032], [6.227, 2.434, 19.048], [6.224, 10.299, 19.027], [2.073, 6.378, 19.03], [2.076, 2.438, 19.048], [2.079, 10.302, 19.027], [4.148, 6.383, 20.954], [4.153, 2.439, 20.968], [4.154, 10.301, 20.961], [8.311, 6.374, 20.961], [8.307, 2.444, 20.965], [8.304, 10.304, 20.964], [6.231, 8.345, 20.954], [6.23, 4.417, 20.969], [6.232, 0.469, 20.959], [2.072, 8.343, 20.954], [2.077, 4.413, 20.968], [2.074, 0.465, 20.96], [4.151, 8.336, 22.888], [4.153, 4.417, 22.886], [4.151, 0.468, 22.882], [8.306, 8.335, 22.882], [8.312, 4.415, 22.888], [8.308, 0.472, 22.881], [6.227, 6.382, 22.88], [6.232, 2.442, 22.887], [6.226, 10.303, 22.905], [2.076, 6.383, 22.888], [2.076, 2.442, 22.883], [2.075, 10.301, 22.894], [4.166, 6.375, 24.803], [4.156, 2.452, 24.782], [4.144, 10.291, 24.783], [8.293, 6.382, 24.803], [8.312, 2.446, 24.777], [8.309, 10.289, 24.776], [6.223, 8.324, 24.829], [6.235, 4.426, 24.822], [6.23, 0.476, 24.799], [2.064, 8.322, 24.83], [2.079, 4.423, 24.813], [2.077, 0.473, 24.797]]}}, {"contact_face": "(100)", "contact_strains_percent": [5.9, -0.6], "area_angstrom2": 98.1, "formula": "Al31As52Hf18In24Ir66", "electron_barrier_eV": 0.34, "hole_barrier_eV": 1.02, "interface_energy_J_per_m2": 0.82, "rough_electron_barriers_at_the_semiconductors_upper_and_lower_faces_from_the_field_in_its_middle_eV": [0.06, 0.63], "k_mesh": [4, 2, 1], "largest_force_eV_per_angstrom": 0.025, "relaxation_settled": true, "thickest_mixed_layer_angstrom": 0.0, "contact_atoms": 84, "contact_atoms_over_3.6_angstrom_from_the_semiconductors": 41, "structure_from_the_learned_potential": {"lattice_angstrom": [[0.0, 5.901, 0.0], [-16.622, 0.0, 0.0], [-7.409, -2.887, 40.258]], "species": ["Ir", "Hf", "Ir", "Hf", "Ir", "Hf", "Hf", "Ir", "Hf", "Hf", "Ir", "Ir", "Ir", "Ir", "Ir", "Ir", "Ir", "Ir", "Ir", "Ir", "Ir", "Ir", "Ir", "Ir", "As", "Al", "Al", "As", "Al", "As", "Al", "Al", "As", "As", "As", "As", "As", "In", "In", "In", "In", "Al", "Al", "Al", "Al", "As", "As", "As", "As", "As", "As", "As", "As", "In", "In", "In", "In", "Al", "As", "Al", "As", "Al", "As", "Al", "As", "As", "As", "As", "As", "In", "In", "In", "In", "Al", "As", "Al", "As", "Al", "As", "Al", "As", "As", "As", "As", "As", "In", "In", "In", "In", "Al", "As", "Al", "As", "Al", "As", "Al", "As", "As", "As", "As", "As", "In", "In", "In", "In", "Al", "Al", "Al", "Al", "As", "As", "As", "As", "In", "In", "In", "In", "As", "As", "As", "As", "Al", "Al", "As", "As", "As", "As", "Al", "Al", "Al", "Al", "Ir", "Ir", "Ir", "Ir", "Ir", "Ir", "Ir", "Ir", "Ir", "Ir", "Ir", "Ir", "Ir", "Ir", "Hf", "Hf", "Ir", "Hf", "Ir", "Ir", "Hf", "Hf", "Ir", "Hf", "Ir", "Ir", "Ir", "Ir", "Ir", "Ir", "Ir", "Ir", "Ir", "Ir", "Ir", "Ir", "Hf", "Hf", "Hf", "Hf", "Hf", "Hf", "Ir", "Ir", "Ir", "Ir", "Ir", "Ir", "Ir", "Ir", "Ir", "Ir", "Ir", "Ir", "Ir", "Ir", "Ir", "Ir", "Ir", "Ir"], "cartesian_positions_angstrom": [[-6.442, 2.034, -15.267], [-14.759, 2.038, -15.29], [-3.678, 5.002, -15.264], [-11.976, 4.982, -15.219], [-9.21, 4.99, -15.177], [-6.433, 4.99, -15.248], [-3.673, 2.043, -15.233], [-0.899, 2.031, -15.17], [-0.945, 4.99, -15.214], [-9.216, 2.037, -15.204], [-11.995, 2.025, -15.141], [-14.778, 4.978, -15.132], [-5.048, 3.536, -13.378], [-5.046, 0.538, -13.365], [-7.805, 3.5, -13.314], [-7.798, 0.572, -13.298], [-2.327, 3.576, -13.251], [-16.132, 3.476, -13.228], [-13.408, 3.5, -13.219], [-16.128, 0.588, -13.23], [-2.33, 0.505, -13.231], [-13.416, 0.548, -13.213], [-10.602, 3.55, -13.181], [-10.595, 0.504, -13.166], [-6.261, 2.037, -11.876], [-0.814, 5.006, -11.779], [-3.843, 5.007, -11.746], [-14.788, 2.016, -11.781], [-9.124, 2.025, -11.796], [-1.203, 2.038, -11.772], [-8.995, 4.997, -11.713], [-12.098, 4.993, -11.7], [-11.911, 1.998, -11.689], [-0.027, 4.7, -9.395], [-4.091, 4.47, -9.339], [-8.346, 4.658, -9.323], [-12.303, 4.507, -9.276], [-6.29, 3.009, -9.362], [-10.235, 2.768, -9.34], [-14.529, 3.12, -9.281], [-1.947, 2.927, -9.223], [-4.185, 5.863, -7.292], [-12.467, 5.901, -7.266], [-0.001, 5.912, -7.256], [-8.315, 5.919, -7.238], [-14.553, 1.362, -7.318], [-6.235, 1.352, -7.312], [-2.092, 1.284, -7.241], [-10.398, 1.305, -7.215], [-12.467, 4.554, -5.194], [-8.311, 4.554, -5.194], [-4.156, 4.554, -5.194], [0.0, 4.554, -5.194], [-14.545, 2.951, -5.194], [-10.389, 2.951, -5.194], [-6.233, 2.951, -5.194], [-2.078, 2.951, -5.194], [-12.467, 0.0, -3.117], [-14.545, 1.348, -3.117], [-8.311, 0.0, -3.117], [-10.389, 1.348, -3.117], [-4.156, 0.0, -3.117], [-6.233, 1.348, -3.117], [0.0, 0.0, -3.117], [-2.078, 1.348, -3.117], [-12.467, 4.554, -1.039], [-8.311, 4.554, -1.039], [-4.156, 4.554, -1.039], [0.0, 4.554, -1.039], [-14.545, 2.951, -1.039], [-10.389, 2.951, -1.039], [-6.233, 2.951, -1.039], [-2.078, 2.951, -1.039], [-12.467, 0.0, 1.039], [-14.545, 1.348, 1.039], [-8.311, 0.0, 1.039], [-10.389, 1.348, 1.039], [-4.156, 0.0, 1.039], [-6.233, 1.348, 1.039], [0.0, 0.0, 1.039], [-2.078, 1.348, 1.039], [-12.467, 4.554, 3.117], [-8.311, 4.554, 3.117], [-4.156, 4.554, 3.117], [0.0, 4.554, 3.117], [-14.545, 2.951, 3.117], [-10.389, 2.951, 3.117], [-6.233, 2.951, 3.117], [-2.078, 2.951, 3.117], [-12.467, 0.0, 5.194], [-14.545, 1.348, 5.194], [-8.311, 0.0, 5.194], [-10.389, 1.348, 5.194], [-4.156, 0.0, 5.194], [-6.233, 1.348, 5.194], [0.0, 0.0, 5.194], [-2.078, 1.348, 5.194], [-8.313, 4.563, 7.286], [-16.625, 4.566, 7.291], [-12.467, 4.542, 7.297], [-4.156, 4.542, 7.297], [-14.555, 2.966, 7.236], [-2.072, 2.963, 7.238], [-6.243, 2.964, 7.24], [-10.384, 2.961, 7.241], [-12.472, 5.913, 9.341], [-4.164, 5.912, 9.341], [-8.318, 5.886, 9.362], [-16.63, 5.886, 9.37], [-14.546, 1.325, 9.32], [-2.09, 1.327, 9.326], [-6.233, 1.329, 9.327], [-10.402, 1.33, 9.332], [-14.444, 2.973, 11.312], [-2.181, 2.98, 11.317], [-6.138, 2.955, 11.344], [-10.487, 2.964, 11.346], [-8.309, 4.486, 11.392], [-16.62, 4.491, 11.409], [-4.158, 4.828, 11.592], [-12.475, 4.828, 11.592], [-8.313, 5.034, 13.82], [-16.628, 5.034, 13.848], [-14.082, 2.082, 13.85], [-2.547, 2.084, 13.854], [-10.831, 2.09, 13.877], [-5.795, 2.088, 13.878], [-13.828, 5.044, 13.926], [-2.802, 5.043, 13.929], [-5.53, 5.045, 13.943], [-11.097, 5.046, 13.945], [-4.155, 0.712, 15.27], [-12.476, 0.712, 15.271], [-12.474, 3.476, 15.278], [-4.154, 3.472, 15.279], [-15.289, 0.634, 15.334], [-1.343, 0.632, 15.338], [-9.665, 0.598, 15.367], [-15.284, 3.543, 15.361], [-6.961, 0.595, 15.369], [-1.345, 3.546, 15.364], [-9.67, 3.586, 15.392], [-6.954, 3.584, 15.392], [-13.868, 5.046, 17.248], [-2.762, 5.045, 17.253], [-11.083, 5.05, 17.306], [-5.548, 5.048, 17.31], [-16.629, 2.087, 17.319], [-8.312, 2.093, 17.376], [-5.543, 2.09, 17.334], [-11.079, 2.091, 17.329], [-2.778, 2.094, 17.395], [-13.859, 2.095, 17.39], [-8.311, 5.052, 17.359], [-16.627, 5.05, 17.416], [-15.24, 0.613, 19.254], [-12.472, 3.592, 19.229], [-4.159, 0.595, 19.243], [-1.396, 3.58, 19.253], [-9.708, 0.612, 19.25], [-6.914, 3.577, 19.255], [-1.394, 0.609, 19.258], [-15.238, 3.579, 19.252], [-6.912, 0.614, 19.258], [-4.158, 3.595, 19.241], [-12.471, 0.6, 19.232], [-9.706, 3.581, 19.247], [-16.635, 5.046, 21.205], [-13.855, 2.101, 21.182], [-5.546, 5.047, 21.208], [-2.779, 2.098, 21.189], [-11.085, 5.05, 21.182], [-8.318, 2.1, 21.175], [-16.635, 2.093, 21.181], [-13.861, 5.048, 21.176], [-5.536, 2.094, 21.209], [-2.781, 5.044, 21.202], [-11.086, 2.097, 21.181], [-8.305, 5.047, 21.181], [-15.249, 0.626, 23.114], [-12.467, 3.584, 23.096], [-4.154, 0.634, 23.144], [-1.396, 3.574, 23.145], [-9.688, 0.61, 23.115], [-6.936, 3.558, 23.135], [-1.394, 0.617, 23.146], [-15.248, 3.569, 23.117], [-6.936, 0.636, 23.134], [-4.153, 3.556, 23.144], [-12.465, 0.618, 23.099], [-9.687, 3.592, 23.115]]}, "structure_relaxed_in_r2scan": {"lattice_angstrom": [[0.0, 5.901, 0.0], [-16.622, 0.0, 0.0], [-7.405, -2.87, 40.179]], "species": ["Ir", "Hf", "Ir", "Hf", "Ir", "Hf", "Hf", "Ir", "Hf", "Hf", "Ir", "Ir", "Ir", "Ir", "Ir", "Ir", "Ir", "Ir", "Ir", "Ir", "Ir", "Ir", "Ir", "Ir", "As", "Al", "Al", "As", "Al", "As", "Al", "Al", "As", "As", "As", "As", "As", "In", "In", "In", "In", "Al", "Al", "Al", "Al", "As", "As", "As", "As", "As", "As", "As", "As", "In", "In", "In", "In", "Al", "As", "Al", "As", "Al", "As", "Al", "As", "As", "As", "As", "As", "In", "In", "In", "In", "Al", "As", "Al", "As", "Al", "As", "Al", "As", "As", "As", "As", "As", "In", "In", "In", "In", "Al", "As", "Al", "As", "Al", "As", "Al", "As", "As", "As", "As", "As", "In", "In", "In", "In", "Al", "Al", "Al", "Al", "As", "As", "As", "As", "In", "In", "In", "In", "As", "As", "As", "As", "Al", "Al", "As", "As", "As", "As", "Al", "Al", "Al", "Al", "Ir", "Ir", "Ir", "Ir", "Ir", "Ir", "Ir", "Ir", "Ir", "Ir", "Ir", "Ir", "Ir", "Ir", "Hf", "Hf", "Ir", "Hf", "Ir", "Ir", "Hf", "Hf", "Ir", "Hf", "Ir", "Ir", "Ir", "Ir", "Ir", "Ir", "Ir", "Ir", "Ir", "Ir", "Ir", "Ir", "Hf", "Hf", "Hf", "Hf", "Hf", "Hf", "Ir", "Ir", "Ir", "Ir", "Ir", "Ir", "Ir", "Ir", "Ir", "Ir", "Ir", "Ir", "Ir", "Ir", "Ir", "Ir", "Ir", "Ir"], "cartesian_positions_angstrom": [[-6.442, 2.032, -15.256], [-14.773, 2.028, -15.261], [-3.684, 4.998, -15.217], [-11.98, 4.978, -15.19], [-9.207, 4.981, -15.142], [-6.429, 4.989, -15.196], [-3.688, 2.033, -15.195], [-0.918, 2.03, -15.151], [-0.955, 4.985, -15.157], [-9.201, 2.025, -15.162], [-11.991, 2.023, -15.117], [-14.787, 4.973, -15.075], [-5.069, 3.522, -13.369], [-5.066, 0.55, -13.352], [-7.794, 3.499, -13.299], [-7.79, 0.568, -13.282], [-2.333, 3.54, -13.251], [-16.152, 3.451, -13.233], [-13.391, 3.456, -13.239], [-16.148, 0.616, -13.233], [-2.332, 0.53, -13.237], [-13.396, 0.585, -13.234], [-10.618, 3.531, -13.197], [-10.61, 0.506, -13.18], [-6.261, 2.032, -11.842], [-0.819, 5.001, -11.804], [-3.852, 4.997, -11.776], [-14.802, 2.03, -11.782], [-9.124, 2.027, -11.807], [-1.244, 2.03, -11.713], [-8.984, 4.99, -11.741], [-12.11, 4.981, -11.732], [-11.89, 1.977, -11.655], [-0.014, 4.705, -9.4], [-4.092, 4.491, -9.343], [-8.329, 4.665, -9.336], [-12.311, 4.507, -9.295], [-6.272, 3.018, -9.361], [-10.215, 2.774, -9.334], [-14.532, 3.102, -9.3], [-1.952, 2.969, -9.188], [-4.183, 5.874, -7.304], [-12.465, 5.903, -7.287], [0.0, 5.918, -7.27], [-8.316, 5.919, -7.253], [-14.548, 1.366, -7.31], [-6.236, 1.36, -7.304], [-2.091, 1.291, -7.233], [-10.396, 1.308, -7.2], [-12.467, 4.554, -5.194], [-8.311, 4.554, -5.194], [-4.156, 4.554, -5.194], [0.0, 4.554, -5.194], [-14.545, 2.951, -5.194], [-10.389, 2.951, -5.194], [-6.233, 2.951, -5.194], [-2.078, 2.951, -5.194], [-12.467, 0.0, -3.117], [-14.545, 1.348, -3.117], [-8.311, 0.0, -3.117], [-10.389, 1.348, -3.117], [-4.156, 0.0, -3.117], [-6.233, 1.348, -3.117], [0.0, 0.0, -3.117], [-2.078, 1.348, -3.117], [-12.467, 4.554, -1.039], [-8.311, 4.554, -1.039], [-4.156, 4.554, -1.039], [0.0, 4.554, -1.039], [-14.545, 2.951, -1.039], [-10.389, 2.951, -1.039], [-6.233, 2.951, -1.039], [-2.078, 2.951, -1.039], [-12.467, 0.0, 1.039], [-14.545, 1.348, 1.039], [-8.311, 0.0, 1.039], [-10.389, 1.348, 1.039], [-4.156, 0.0, 1.039], [-6.233, 1.348, 1.039], [0.0, 0.0, 1.039], [-2.078, 1.348, 1.039], [-12.467, 4.554, 3.117], [-8.311, 4.554, 3.117], [-4.156, 4.554, 3.117], [0.0, 4.554, 3.117], [-14.545, 2.951, 3.117], [-10.389, 2.951, 3.117], [-6.233, 2.951, 3.117], [-2.078, 2.951, 3.117], [-12.467, 0.0, 5.194], [-14.545, 1.348, 5.194], [-8.311, 0.0, 5.194], [-10.389, 1.348, 5.194], [-4.156, 0.0, 5.194], [-6.233, 1.348, 5.194], [0.0, 0.0, 5.194], [-2.078, 1.348, 5.194], [-8.312, 4.559, 7.286], [-16.623, 4.554, 7.278], [-12.467, 4.538, 7.287], [-4.157, 4.538, 7.287], [-14.551, 2.946, 7.265], [-2.073, 2.947, 7.265], [-6.241, 2.947, 7.266], [-10.384, 2.947, 7.267], [-12.471, 5.886, 9.365], [-4.154, 5.886, 9.364], [-8.313, 5.866, 9.391], [-16.625, 5.85, 9.386], [-14.545, 1.305, 9.332], [-2.081, 1.305, 9.331], [-6.227, 1.313, 9.34], [-10.398, 1.313, 9.34], [-14.436, 2.943, 11.348], [-2.193, 2.942, 11.348], [-6.131, 2.95, 11.355], [-10.495, 2.95, 11.356], [-8.313, 4.463, 11.414], [-16.626, 4.458, 11.42], [-4.159, 4.807, 11.609], [-12.468, 4.806, 11.609], [-8.314, 5.057, 13.866], [-16.629, 5.056, 13.87], [-14.116, 2.119, 13.892], [-2.515, 2.118, 13.893], [-10.83, 2.113, 13.873], [-5.8, 2.113, 13.873], [-13.833, 5.068, 13.981], [-2.802, 5.068, 13.978], [-5.52, 5.067, 13.993], [-11.111, 5.068, 13.99], [-4.158, 0.75, 15.278], [-12.473, 0.75, 15.276], [-12.475, 3.495, 15.305], [-4.157, 3.494, 15.307], [-15.283, 0.639, 15.362], [-1.354, 0.636, 15.366], [-9.674, 0.631, 15.374], [-15.283, 3.59, 15.396], [-6.955, 0.632, 15.375], [-1.353, 3.592, 15.399], [-9.678, 3.6, 15.404], [-6.951, 3.598, 15.406], [-13.863, 5.067, 17.252], [-2.774, 5.066, 17.259], [-11.078, 5.072, 17.299], [-5.552, 5.071, 17.305], [-16.634, 2.103, 17.333], [-8.313, 2.106, 17.367], [-5.547, 2.111, 17.339], [-11.08, 2.112, 17.333], [-2.778, 2.106, 17.385], [-13.861, 2.107, 17.377], [-8.312, 5.072, 17.327], [-16.63, 5.077, 17.408], [-15.239, 0.637, 19.24], [-12.475, 3.604, 19.227], [-4.158, 0.618, 19.244], [-1.402, 3.59, 19.239], [-9.702, 0.618, 19.24], [-6.92, 3.602, 19.24], [-1.403, 0.633, 19.247], [-15.24, 3.588, 19.234], [-6.92, 0.623, 19.245], [-4.158, 3.607, 19.242], [-12.476, 0.623, 19.23], [-9.702, 3.608, 19.232], [-16.634, 5.059, 21.17], [-13.858, 2.114, 21.15], [-5.549, 5.059, 21.187], [-2.778, 2.113, 21.167], [-11.078, 5.063, 21.159], [-8.313, 2.115, 21.14], [-16.635, 2.111, 21.175], [-13.855, 5.064, 21.151], [-5.544, 2.11, 21.169], [-2.786, 5.06, 21.181], [-11.082, 2.114, 21.145], [-8.308, 5.062, 21.184], [-15.252, 0.639, 23.062], [-12.469, 3.59, 23.041], [-4.159, 0.654, 23.106], [-1.4, 3.583, 23.096], [-9.687, 0.652, 23.067], [-6.932, 3.552, 23.094], [-1.4, 0.634, 23.097], [-15.253, 3.584, 23.062], [-6.933, 0.67, 23.093], [-4.16, 3.563, 23.106], [-12.469, 0.638, 23.044], [-9.686, 3.575, 23.064]]}}, {"contact_face": "(110)", "contact_strains_percent": [5.9, 5.4], "area_angstrom2": 49.0, "formula": "Al13As26Hf10In13Ir29", "electron_barrier_eV": 0.66, "hole_barrier_eV": 0.7, "interface_energy_J_per_m2": 0.3, "rough_electron_barriers_at_the_semiconductors_upper_and_lower_faces_from_the_field_in_its_middle_eV": [0.57, 0.75], "k_mesh": [4, 4, 1], "largest_force_eV_per_angstrom": 0.092, "relaxation_settled": true, "thickest_mixed_layer_angstrom": 1.6, "contact_atoms": 39, "contact_atoms_over_3.6_angstrom_from_the_semiconductors": 20, "structure_from_the_learned_potential": {"lattice_angstrom": [[4.156, 5.901, 0.0], [-4.156, 5.901, 0.0], [-2.088, 2.652, 39.23]], "species": ["Ir", "Ir", "Ir", "Ir", "Hf", "Hf", "Ir", "Ir", "Al", "As", "Ir", "Ir", "Ir", "Al", "As", "As", "In", "In", "As", "In", "As", "Al", "Al", "As", "As", "As", "As", "In", "In", "Al", "As", "Al", "As", "As", "As", "In", "In", "Al", "As", "Al", "As", "As", "As", "In", "In", "Al", "As", "Al", "As", "As", "As", "In", "In", "Al", "Al", "As", "As", "As", "As", "In", "In", "Al", "As", "Ir", "Ir", "Hf", "Hf", "Ir", "Ir", "Ir", "Ir", "Ir", "Ir", "Hf", "Hf", "Ir", "Ir", "Ir", "Ir", "Hf", "Hf", "Ir", "Ir", "Ir", "Ir", "Ir", "Ir", "Hf", "Hf", "Ir", "Ir"], "cartesian_positions_angstrom": [[2.089, 6.41, -15.834], [-2.06, 3.255, -15.755], [2.089, 3.339, -15.686], [-2.061, 6.281, -15.681], [0.085, 1.842, -14.419], [-0.068, 7.741, -14.397], [0.07, 10.671, -14.362], [-0.048, 4.771, -14.317], [2.1, 5.738, -13.57], [-2.083, 3.825, -13.234], [2.07, 3.335, -12.916], [-2.059, 6.26, -12.856], [2.041, 7.632, -11.996], [0.327, 5.392, -11.757], [0.497, 1.946, -11.569], [-0.522, 7.82, -11.518], [-0.414, 11.16, -11.496], [2.129, 8.726, -9.543], [-0.017, 4.587, -9.385], [-2.131, 8.819, -9.265], [0.044, 10.316, -9.098], [0.023, 5.9, -7.299], [-0.03, 11.831, -7.21], [2.081, 7.277, -7.317], [-2.085, 7.192, -7.242], [0.0, 10.455, -5.194], [0.0, 4.554, -5.194], [2.078, 2.951, -5.194], [2.078, 8.852, -5.194], [4.156, 5.901, -3.117], [-2.078, 7.249, -3.117], [0.0, 5.901, -3.117], [2.078, 7.249, -3.117], [0.0, 10.455, -1.039], [0.0, 4.554, -1.039], [2.078, 2.951, -1.039], [2.078, 8.852, -1.039], [4.156, 5.901, 1.039], [-2.078, 7.249, 1.039], [0.0, 5.901, 1.039], [2.078, 7.249, 1.039], [0.0, 10.455, 3.117], [0.0, 4.554, 3.117], [2.078, 2.951, 3.117], [2.078, 8.852, 3.117], [4.156, 5.901, 5.194], [-2.078, 7.249, 5.194], [0.0, 5.901, 5.194], [2.078, 7.249, 5.194], [-0.002, 10.447, 7.267], [-0.002, 4.554, 7.275], [-2.083, 8.857, 7.263], [2.076, 8.857, 7.264], [-0.005, 5.896, 9.342], [-0.005, 11.75, 9.361], [-2.094, 7.236, 9.342], [2.084, 7.236, 9.343], [-0.004, 4.613, 11.47], [-0.005, 10.471, 11.493], [2.097, 8.667, 11.528], [-2.113, 8.665, 11.529], [0.003, 0.765, 12.965], [0.002, 6.679, 13.002], [2.072, 7.476, 13.952], [-2.068, 7.476, 13.952], [2.105, 4.493, 14.063], [-2.098, 4.492, 14.064], [0.003, 3.026, 15.281], [0.002, 8.997, 15.305], [0.003, 5.868, 15.314], [0.002, 11.824, 15.326], [2.077, 4.519, 16.683], [-2.067, 4.52, 16.683], [-2.082, 7.473, 16.724], [2.082, 7.474, 16.724], [0.002, 8.942, 18.021], [0.004, 3.037, 18.028], [0.003, 6.007, 18.052], [0.003, 11.897, 18.063], [-2.063, 4.52, 19.421], [2.06, 4.522, 19.425], [-2.075, 7.465, 19.417], [2.087, 7.464, 19.414], [0.001, 6.013, 20.8], [0.004, 11.9, 20.769], [0.005, 3.047, 20.794], [0.001, 8.924, 20.724], [2.086, 7.474, 22.126], [-2.086, 7.476, 22.129], [-2.055, 4.531, 22.144], [2.064, 4.528, 22.154]]}, "structure_relaxed_in_r2scan": {"lattice_angstrom": [[4.156, 5.901, 0.0], [-4.156, 5.901, 0.0], [-2.088, 2.626, 39.167]], "species": ["Ir", "Ir", "Ir", "Ir", "Hf", "Hf", "Ir", "Ir", "Al", "As", "Ir", "Ir", "Ir", "Al", "As", "As", "In", "In", "As", "In", "As", "Al", "Al", "As", "As", "As", "As", "In", "In", "Al", "As", "Al", "As", "As", "As", "In", "In", "Al", "As", "Al", "As", "As", "As", "In", "In", "Al", "As", "Al", "As", "As", "As", "In", "In", "Al", "Al", "As", "As", "As", "As", "In", "In", "Al", "As", "Ir", "Ir", "Hf", "Hf", "Ir", "Ir", "Ir", "Ir", "Ir", "Ir", "Hf", "Hf", "Ir", "Ir", "Ir", "Ir", "Hf", "Hf", "Ir", "Ir", "Ir", "Ir", "Ir", "Ir", "Hf", "Hf", "Ir", "Ir"], "cartesian_positions_angstrom": [[2.09, 6.484, -15.78], [-2.064, 3.284, -15.695], [2.087, 3.363, -15.623], [-2.063, 6.308, -15.622], [0.104, 1.867, -14.375], [-0.092, 7.767, -14.354], [0.086, 10.689, -14.318], [-0.058, 4.78, -14.274], [2.099, 5.686, -13.58], [-2.083, 3.818, -13.215], [2.066, 3.293, -12.899], [-2.055, 6.266, -12.865], [2.035, 7.614, -12.007], [0.332, 5.412, -11.748], [0.479, 1.894, -11.549], [-0.518, 7.781, -11.493], [-0.44, 11.149, -11.493], [2.146, 8.765, -9.53], [0.005, 4.602, -9.386], [-2.137, 8.804, -9.282], [0.03, 10.301, -9.096], [0.017, 5.904, -7.297], [-0.016, 11.828, -7.218], [2.087, 7.269, -7.328], [-2.083, 7.201, -7.235], [0.0, 10.455, -5.194], [0.0, 4.554, -5.194], [2.078, 2.951, -5.194], [2.078, 8.852, -5.194], [4.156, 5.901, -3.117], [-2.078, 7.249, -3.117], [0.0, 5.901, -3.117], [2.078, 7.249, -3.117], [0.0, 10.455, -1.039], [0.0, 4.554, -1.039], [2.078, 2.951, -1.039], [2.078, 8.852, -1.039], [4.156, 5.901, 1.039], [-2.078, 7.249, 1.039], [0.0, 5.901, 1.039], [2.078, 7.249, 1.039], [0.0, 10.455, 3.117], [0.0, 4.554, 3.117], [2.078, 2.951, 3.117], [2.078, 8.852, 3.117], [4.156, 5.901, 5.194], [-2.078, 7.249, 5.194], [0.0, 5.901, 5.194], [2.078, 7.249, 5.194], [-0.002, 10.452, 7.258], [-0.002, 4.554, 7.256], [-2.08, 8.854, 7.273], [2.076, 8.854, 7.273], [-0.003, 5.903, 9.326], [-0.002, 11.758, 9.355], [-2.09, 7.248, 9.345], [2.085, 7.247, 9.344], [-0.002, 4.593, 11.419], [-0.002, 10.498, 11.473], [2.084, 8.668, 11.546], [-2.089, 8.669, 11.547], [0.001, 0.767, 13.029], [0.001, 6.586, 13.049], [2.05, 7.482, 13.974], [-2.048, 7.482, 13.975], [2.109, 4.475, 14.101], [-2.105, 4.474, 14.1], [0.002, 2.988, 15.298], [0.002, 8.958, 15.318], [0.002, 5.853, 15.35], [0.002, 11.77, 15.343], [2.064, 4.524, 16.711], [-2.06, 4.524, 16.71], [-2.082, 7.472, 16.724], [2.085, 7.472, 16.723], [0.0, 8.928, 18.038], [0.001, 3.021, 18.02], [0.001, 6.043, 18.052], [0.002, 11.917, 18.064], [-2.058, 4.522, 19.423], [2.064, 4.524, 19.426], [-2.077, 7.47, 19.407], [2.082, 7.47, 19.404], [0.004, 5.979, 20.794], [0.003, 11.922, 20.752], [0.003, 3.066, 20.79], [0.004, 8.906, 20.722], [2.08, 7.469, 22.096], [-2.074, 7.472, 22.1], [-2.077, 4.538, 22.128], [2.077, 4.534, 22.136]]}}], "notes_on_the_results": {"notes": ["at electron barriers under 0.08 eV the Fermi level is inside r²SCAN's own conduction band, whose electrons may hold the barrier up", "in 1 of its 3 cells the two crystals have mixed, so the interface isn't abrupt: the barrier there is that of the mixed layer found, and not of the contact's own crystal and face, and the interface energy includes the heat of that reaction, as far as this thin cell and short search let it go", "the search could add or remove atoms at the chemical potentials given, as if from a reservoir, and the interface energy includes what that gained; had the two crystals been their only source, with pure elements left over or the alloy's proportions shifted, the same cells would give 0.92 J/m², or less if those elements reacted in turn"]}, "run_times": ["structure search with the learned potential PET-MAD, 5 runs (91 to 202 atoms): 437 to 1,064 s each on 16 vCPUs (AMD EPYC, Intel Xeon).", "r²SCAN relaxation in our DFT code, 2 runs (191 to 202 atoms): 279 to 380 s each on 60 vCPUs (AMD EPYC, Intel Xeon).", "r²SCAN single point in our DFT code (202 atoms): 997 s on 60 vCPUs (Intel Xeon).", "r²SCAN single point in our DFT code (191 atoms): 183 s on 60 vCPUs (AMD EPYC).", "r²SCAN relaxation in our DFT code (91 atoms): 88 s on 16 vCPUs (AMD EPYC).", "r²SCAN single point in our DFT code (91 atoms): 108 s on 16 vCPUs (AMD EPYC)."]}